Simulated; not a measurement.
{"formula": "BaMnCl6", "space_group": "C2/c", "property": "effective masses", "method": {"name": "r²SCAN+U+rVV10 without spin–orbit coupling or phonons, as the bare bands' conductivity masses, averaged over each edge's carriers at 300 K", "program": "The DFT code and BoltzTraP2 26.3.1"}, "notes": ["A carrier's mass is the harmonic mean over directions.", "The distance to the next band is the least at one k-point, among the states within 0.1 eV of the edge.", "A density-of-states mass is that of one band with both spins which would hold as many carriers.", "The moments are held in their order, which a real crystal may have lost at 300 K. Another order, even of nearly the same energy, can halve or double a heavy mass.", "Values are capped at 50 mₑ. A heavier mass is only rough, and the interpolation's noise can make it far too light.", "These masses can depend strongly on the U, and with the same U two codes differed by a quarter in one of our tests. Real carriers in such a crystal may hop as small polarons, which are left out.", "Coordinates of k are in the reciprocal axes of the conventional cell.", "The remaining notes are on the crystal's structure and ground state.", "In our tests on five chlorides and bromides, the gap in r²SCAN with a U was up to 1.5 eV too narrow.", "r²SCAN+U+rVV10 can choose the wrong magnetic order, or give one to a crystal that really has none."], "caution": "Some of these results are doubtful; see the notes after them.", "values": {"electron_mass_mₑ": 1.6, "electron_masses_by_direction_mₑ": {"along b": 1.2, "along c": 1.4, "along a": 3.6}, "electron_density_of_states_mass_mₑ": 1.1, "effective_density_of_conduction_states_at_300_K_per_cm3": 2.8e+19, "conduction_bottom_at": "zone-boundary point k = (1, 0, 0)", "distance_to_the_next_conduction_band_of_its_spin_eV": 0.15, "distance_to_the_conduction_bottom_of_the_other_spin_eV": 1.93, "hole_mass_mₑ": 6.3, "hole_masses_by_direction_mₑ": {"along a": 3.8, "along b": 5.0, "along c": "over 50"}, "hole_density_of_states_mass_mₑ": 9.6, "effective_density_of_valence_states_at_300_K_per_cm3": 7.5e+20, "valence_top_at": "near k = (0.5, 0.33, −0.5)", "distance_to_the_next_valence_band_of_its_spin_eV": 0.0, "distance_to_the_valence_top_of_the_other_spin_eV": 0.01}, "structure": {"cell": {"a": 9.534, "b": 8.652, "c": 10.222, "beta": 91.07}, "sites": [["Ba", "4e", 0, 0.5253, 0.25], ["Mn", "4c", 0.25, 0.25, 0], ["Cl", "8f", 0.0215, 0.1967, 0.9499], ["Cl", "8f", 0.2042, 0.2288, 0.2197], ["Cl", "8f", 0.2, 0.5095, 0.0031]], "relaxed_in": "r²SCAN+U+rVV10 (U = 1.7 eV on Mn)", "starting_structure": "a calculated one from the Alexandria database"}, "ground_state": {"method": "r²SCAN+U+rVV10", "program": "dft", "energy_above_hull_meV_per_atom": 0, "magnetic_order": "ferromagnetic", "kind_of_order_is_decided_in_this_method": false}, "notes_on_the_results": {"notes": ["Holes, whose edge lies at a point near k = (0.5, 0.33, −0.5): 3.81 mₑ along a, 4.99 along b and 59 along c, with a harmonic mean of 6.25. Their density-of-states mass, that of one band with both spins which would hold as many carriers as all their valleys do, is 9.63 mₑ. At the edge's own wavevector, the next band of its spin lies 0.13 eV lower. Among the states within 0.1 eV of the edge, that vertical distance falls to zero. The other spin's edge lies about 0.01 eV lower.", "HSE06 puts the valence top at Γ, so the holes' masses may differ from these.", "The gap of these bands, 1.06 eV, is well under HSE06's, 1.91, but HSE06 can overstate the gaps of such compounds, so either may be the nearer.", "The remaining notes are on the crystal's structure and ground state.", "The magnetic order is undecided, since the lowest states are too close to rank with confidence.", "The gap depends on the order: in r²SCAN+U+rVV10 and on the same k-points, another state, with opposed spins and no net moment, has a gap that is 0.08 eV wider."], "on_the_method": {"known_error": "We have no test on magnets or on bands as narrow as its holes', whose masses depend strongly on the functional and the U, and whose real carriers often hop as small polarons."}}, "run_times": {"this_property": ["r²SCAN+U+rVV10 single point with band energies, 6 runs (16 atoms, 100 k-points, spin-polarised): from 20 s (bands at 1 k-point) to 51 s (bands at 320 k-points) on 16 vCPUs, summing to 3.5 min.", "BoltzTraP2, band interpolation and Boltzmann transport (16 atoms, 21 bands, 541 irreducible k-points): 7 s on 4 vCPUs (Intel Xeon).", "Together these used 56 vCPU-minutes."]}}